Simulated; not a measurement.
{"formula": "Sr2AcPaSb4", "space_group": "P2/m", "property": "electric field gradients and quadrupole couplings", "method": {"name": "r²SCAN+rVV10", "program": "dft", "known_error": "In our tests on 74 crystals, 83 quadrupole couplings of various elements lay typically 10% from the measured ones, and within 25% four times in five, though small ones can be far off."}, "notes": ["The gradients are for atoms at rest. Vzz is the tensor's principal value of largest size. A coupling is the size of eQVzz/h, for the isotope's tabulated quadrupole moment Q (Stone, IAEA, INDC(NDS)-0833, 2021). A site's number counts its element's sites in the structure's order.", "Spin–orbit coupling is left out, which can move the gradients at and beside Pa and Sb. In our tests it moved some heavy elements' by next to nothing, and Bi's in Bi₂Se₃ by over half.", "We haven't compared a gradient at Ac with measurement, so the known error doesn't cover it.", "The remaining notes are on the crystal's structure and ground state.", "Few compounds of Pa have been made, so a missing competing phase is likelier than usual.", "The ground state's two gaps alone don't show whether spin–orbit coupling has inverted the bands.", "With spin–orbit coupling a gap in r²SCAN+rVV10 is usually too narrow, unless the bands are inverted, so it needn't be nearer the real one than the gap without."], "caution": "Some of these results are doubtful; see the notes after them.", "values": {"sites": {"Sr1": {"Vzz_1e21_V_per_m2": 0.9, "asymmetry": 0.48, "isotope": "87Sr", "quadrupole_coupling_size_MHz": 6.63, "highest_NQR_line_MHz": 1.08}, "Sr2": {"Vzz_1e21_V_per_m2": 1.06, "asymmetry": 0.88, "isotope": "87Sr", "quadrupole_coupling_size_MHz": 7.82, "highest_NQR_line_MHz": 1.22}, "Ac": {"Vzz_1e21_V_per_m2": 6.4, "asymmetry": 0.58}, "Pa": {"Vzz_1e21_V_per_m2": null}, "Sb1": {"Vzz_1e21_V_per_m2": -2.0, "asymmetry": 0.76, "Vzz_axis": "along b", "isotope": "121Sb", "quadrupole_coupling_size_MHz": 26.3, "highest_NQR_line_MHz": 7.24}, "Sb2": {"Vzz_1e21_V_per_m2": -3.58, "asymmetry": 0.64, "Vzz_axis": "along its bonds to Ac and Sr", "isotope": "121Sb", "quadrupole_coupling_size_MHz": 47.1, "highest_NQR_line_MHz": 13.2}}}, "structure": {"cell": {"a": 8.056, "b": 4.651, "c": 8.053, "beta": 109.3}, "sites": [["Sr", "1a", 0, 0, 0], ["Sr", "1e", 0.5, 0.5, 0], ["Ac", "1f", 0, 0.5, 0.5], ["Pa", "1g", 0.5, 0, 0.5], ["Sb", "2m", 0.2678, 0, 0.7345], ["Sb", "2n", 0.2773, 0.5, 0.2752]], "relaxed_in": "r²SCAN+rVV10", "starting_structure": "a calculated one from the Alexandria database"}, "ground_state": {"method": "r²SCAN+rVV10", "program": "dft", "energy_above_hull_meV_per_atom": 33, "magnetic_order": "none"}, "notes_on_the_results": {"notes": ["In 10²¹ V/m², Vzz comes out as −11.5 (asymmetry 0.86) at Pa. That isn't given as a value, since the f shell may be partly filled, and this calculation can't be relied on for which of its orbitals are filled.", "By Löwdin's projections, Sb1's p orbital along the axis of Vzz holds 1.28 electrons, and the two across it 1.25 each on average; Sb2's p orbital along the axis of Vzz holds 1.28 electrons, and the two across it 1.24 each on average. These counts move charge from anions to cations, so they compare only between sites with like neighbours, and to about 0.03 electron. In our tests an imbalance of under 0.2 electron followed the gradient poorly.", "Where the asymmetry is near 1, Vzz's sign and axis say little.", "The remaining notes are on the crystal's structure and ground state.", "In r²SCAN+rVV10, a gap as narrow as this crystal's is often half the real one, or less."]}, "run_times": {"this_property": ["r²SCAN+rVV10 single point with electric field gradients (8 atoms, 128 k-points): 53 s on 4 vCPUs (Intel Xeon).", "r²SCAN+rVV10 single point (8 atoms, 128 k-points): 94 s on 4 vCPUs (Intel Xeon).", "Together these used 9.8 vCPU-minutes."]}}